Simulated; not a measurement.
{"formula": "K8As2Se", "space_group": "Immm", "property": "relaxed structure and formation energy", "method": {"name": "r²SCAN+rVV10", "program": "dft"}, "notes": ["A learned potential took the relaxation's first steps, and DFT finished it. No distortion of lower symmetry was looked for, except any that an order of spins or orbitals brings, so the crystal may be unstable against one.", "The hull is built from a list of measured and predicted phases of these elements, in the same method. Most of those were relaxed by a learned potential and then loosely by DFT, which in a few left the potential's cell as it was.", "A label such as K1 counts that element's sites, in the structure's order.", "The formation energy is relative to bcc K, grey As and trigonal Se.", "Our list of phases has no other structure of this formula, so none was compared."], "caution": "Some of these results are doubtful; see the notes after them.", "values": {"formation_energy_eV_per_atom": -0.679, "energy_above_hull_meV_per_atom": 14, "cohesive_energy_eV_per_atom": 2.15, "band_gap_eV": 0.85, "gap_is_direct": false, "least_direct_gap_eV": 0.88, "density_g_per_cm3": 2.44, "volume_Å3_per_atom": 33.56, "magnetic_order": "none", "dimensions_of_bonding": 3, "is_polar": false, "nearest_neighbours_Å": {"K–Se": 3.28, "K–K": 3.32, "K–As": 3.38}, "neighbours": {"K1": "2 As at 3.49 Å, 7 K (1 at 3.52, 4 at 3.77 and 2 at 3.81 Å) and 2 Se at 3.53 Å [KAs₂Se₂ tetrahedron, angles 104 to 119°]", "K2": "8 K (2 at 3.32, 4 at 3.53 and 2 at 3.81 Å) and 4 As (2 at 3.60 and 2 at 3.94 Å)", "K3": "1 Se at 3.28 Å, 3 K (1 at 3.32 and 2 at 3.53 Å) and 3 As (2 at 3.38 and 1 at 3.54 Å) [KSeAs₃ tetrahedron, angles 102 to 117°]", "As": "12 K at 3.38 to 3.94 Å [AsK₁₂ anticuboctahedron]", "Se": "8 K (4 at 3.28 and 4 at 3.53 Å) [SeK₈ cube]"}, "lowest_mixture_of_other_formulas": [{"formula": "K3As", "space_group": "P6_3/mmc", "share_of_atoms": 0.727, "formation_energy_eV_per_atom": -0.468, "structure_is_from": "the Materials Project"}, {"formula": "K2Se", "space_group": "Fm-3m", "share_of_atoms": 0.273, "formation_energy_eV_per_atom": -1.292, "structure_is_from": "the Materials Project"}], "energy_above_that_mixture_meV_per_atom": 14}, "structure": {"cell": {"a": 5.573, "b": 7.868, "c": 16.837}, "sites": [["K", "4g", 0, 0.2762, 0], ["K", "4i", 0, 0, 0.1856], ["K", "8l", 0, 0.236, 0.3493], ["As", "4j", 0.5, 0, 0.321], ["Se", "2b", 0, 0.5, 0.5]], "relaxed_in": "r²SCAN+rVV10", "before_relaxation": {"source": "a calculated one from the Alexandria database", "space_group": "Immm", "cell": {"a": 5.675, "b": 7.994, "c": 17.281}, "sites": [["K", "4g", 0, 0.2741, 0], ["K", "4i", 0, 0, 0.1892], ["K", "8l", 0, 0.2363, 0.3515], ["As", "4j", 0.5, 0, 0.3215], ["Se", "2b", 0, 0.5, 0.5]]}}, "notes_on_the_results": {"notes": ["The relaxed crystal is itself among the listed phases, one from Alexandria.", "No moments survive from a start with parallel spins.", "The band gap is indirect, from a point near k = (0.32, 0.01, 1) to Γ. The least direct gap lies at Γ. Here k is in the reciprocal axes of the conventional cell.", "At its size, the gap in r²SCAN+rVV10 is typically 20 to 40% too narrow, by our tests, and can be under half the real one."], "on_the_method": {"known_error": "On compounds with a large volume per atom in our tests, it missed measured formation enthalpies by 0.06 eV per atom and volumes by 1.7% on average. Its competing phases and elements may have used any of our builds. Put on one zero, their energies agreed within 0.13 meV per atom in nine of ten, but about one magnetic run in fifty ended in another state."}}, "run_times": {"relaxation_and_ground_state": ["The learned potential PET-MAD, first guess at the structure, which DFT may not use (11 atoms): 10 s on 4 vCPUs (AMD EPYC).", "r²SCAN+rVV10 single point, 2 runs (11 atoms): 12 s (24 k-points, spin-polarised) and 14 s (120 k-points) on 4 vCPUs (AMD EPYC).", "r²SCAN+rVV10 relaxation (11 atoms, 48 k-points, 5 steps): 12 s on 16 vCPUs (AMD EPYC).", "r²SCAN+rVV10 single point with band energies (11 atoms, 64 k-points, bands at 78 k-points): 11 s on 16 vCPUs (AMD EPYC).", "r²SCAN+rVV10 single point with band energies, 2 runs (11 atoms, 64 k-points): 15 s (bands at 18 k-points) and 16 s (bands at 15 k-points) on 4 vCPUs (AMD EPYC).", "Together these used 11 vCPU-minutes."]}}